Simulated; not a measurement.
{"formula": "C10H8CaO11Zn", "space_group": "P2/c", "property": "orbital make-up of the electronic states", "method": {"name": "r²SCAN+rVV10, with Löwdin's projections of the states", "program": "our DFT code", "known_error": "In our tests on 61 crystals, our DFT code and VASP agreed within 0.05 eV on a centre and 1 point on a share nine times in ten, but another choice of orbitals often changes a share by 10 to 60% of itself, and typically moves a centre by 0.1 eV, or by 0.3 for an early metal's d and 0.7 for a metal's p."}, "notes": ["Our DFT code projects the states on free atoms' orbitals, made orthogonal by Löwdin's method, and our own script averages over energy, so counts and shares are approximate.", "A shell's centre is the mean energy of the middle 80% of its filled states, over all its element's atoms, and its marks are the means around their 10% and 90% points. Its count includes its share of the bonds, so a formally empty shell has one too.", "What a shell has below the lowest energy that is counted, as in the 2s bands of N, O and F, is left out, so its count can be short.", "In our tests against measurement (in arXiv:1505.05245 and arXiv:2007.11150), r²SCAN put the d states of Zn and Cd 1.6 to 3.2 eV too high.", "Energies are from the valence-band top, and states are counted down to −12 eV, or −17 for Zn 3d. A shell may have gaps between its marks, so its centre is a mean and needn't be a level. Weight in a distant band can pull a mark far out, and the centre too.", "The shares of the highest filled and the lowest empty state are means over any states that are degenerate with them. Those within 0.3 eV can differ, since a flatter band nearby can outweigh that state.", "The rest of the states lies in shells that aren't named, such as most elements' outer s, or in no orbital, as between the atoms. Most metals' empty p shells aren't projected on, so their neighbours' counts and shares take in part of that weight.", "The empty d shell of Ca is projected on for the shares, and not for the counts.", "The d shell of Ca is wide enough to take in part of the neighbours' states, so its weight in the filled states can be too high.", "The remaining notes are on the crystal's structure and ground state.", "The gap in r²SCAN+rVV10 is typically 20 to 30% too narrow, by our tests."], "values": {"filled_shells": {"Zn 3d": {"electrons_per_atom": 9.9, "centre_eV": -4.24, "lower_mark_eV": -5.9, "upper_mark_eV": -2.6}, "H 1s": {"electrons_per_atom": 0.4, "centre_eV": -6.26, "lower_mark_eV": -8.5, "upper_mark_eV": -3.5}, "C 2p": {"electrons_per_atom": 2.4, "centre_eV": -5.11, "lower_mark_eV": -10.0, "upper_mark_eV": -0.9}, "O 2p": {"electrons_per_atom": 4.8, "centre_eV": -3.28, "lower_mark_eV": -7.2, "upper_mark_eV": -0.6}}, "shares_within_0.3_eV_of_the_valence_band_top_percent": {"O 2p": 58, "C 2p": 38, "Zn 3d": 1, "Ca 3d": 1, "the rest": 2}, "shares_within_0.3_eV_of_the_conduction_band_bottom_percent": {"C 2p": 70, "O 2p": 25, "Ca 3d": 1, "the rest": 4}, "shares_of_the_highest_filled_state_percent": {"O 2p": 56, "C 2p": 41, "Zn 3d": 1, "the rest": 1}, "shares_of_the_lowest_empty_state_percent": {"C 2p": 69, "O 2p": 26, "Ca 3d": 1, "the rest": 4}}, "structure": {"cell": {"a": 6.054, "b": 9.637, "c": 11.34, "beta": 115.59}, "sites": [["Ca", "2e", 0, 0.0126, 0.25], ["Zn", "2f", 0.5, 0.2595, 0.25], ["H", "4g", 0.258, 0.3953, 0.9046], ["H", "4g", 0.3609, 0.3794, 0.7132], ["H", "4g", 0.4638, 0.1545, 0.8363], ["H", "4g", 0.4502, 0.0091, 0.6025], ["C", "4g", 0.0354, 0.3556, 0.0059], ["C", "4g", 0.0838, 0.2021, 0.0073], ["C", "4g", 0.1107, 0.4166, 0.4405], ["C", "4g", 0.1433, 0.4401, 0.9463], ["C", "4g", 0.2337, 0.3304, 0.3777], ["O", "2f", 0.5, 0.6822, 0.25], ["O", "4g", 0.0282, 0.1377, 0.5955], ["O", "4g", 0.2173, 0.2013, 0.3787], ["O", "4g", 0.2497, 0.1487, 0.1122], ["O", "4g", 0.3517, 0.3947, 0.3247], ["O", "4g", 0.4081, 0.07, 0.8615]], "relaxed_in": "r²SCAN+rVV10", "starting_structure": "a measured one from the Crystallography Open Database"}, "ground_state": {"method": "r²SCAN+rVV10", "program": "our DFT code", "energy_above_hull_meV_per_atom": 121, "magnetic_order": "none"}, "run_times": {"this_property": ["Our DFT code, r²SCAN+rVV10 single point with density of states, 2 runs (62 atoms, 36 k-points, 324-point k-mesh for the density of states): 1.9 to 2.0 min each on 16 vCPUs (AMD EPYC).", "Of these, the runs added for the analysis of the shells (methods run: r²SCAN+rVV10) used 30 vCPU-minutes.", "Of these, the runs added for the analysis of the band edges (methods run: r²SCAN+rVV10) used 31 vCPU-minutes.", "A calculation may also rest on runs that weren't added for it."]}}